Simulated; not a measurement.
{"formula": "MgBeTe2", "space_group": "Pmn2_1", "property": "infrared spectrum", "method": {"name": "r²SCAN+rVV10, from the harmonic vibrations at Γ and the Born charges, with the response to a field in r²SCAN", "program": "dft", "known_error": "In our tests of r²SCAN on 200 measured infrared and Raman lines of 41 crystals, half of the frequencies were within 1.6% and nine in ten within 7%, soft ones worst, but no intensity was compared with a measurement."}, "notes": ["By symmetry, the optical modes are 4A2, seen in Raman spectra alone; and 7A1 + 3B1 + 7B2, seen in both Raman and infrared spectra.", "Only a few kinds of bond are examined in naming a mode's motion, so it may also stretch others.", "The lines are at their harmonic, transverse frequencies. Stability away from Γ wasn't calculated. Intensities are areas, averaged over directions and for a mole of the formula as it's written. A relative one has the largest as 100, and is null where symmetry forbids the line. Brackets give the direction of the field that is absorbed. Only the main shares of the kinetic energy are given.", "The values leave out spin–orbit coupling.", "The remaining notes are on the crystal's structure and ground state.", "The gap in r²SCAN+rVV10 is typically 20 to 30% too narrow, by our tests.", "With spin–orbit coupling a gap in r²SCAN+rVV10 is usually too narrow, so it needn't be nearer the real one than the gap without."], "values": {"infrared_active_lines": 17, "strongest_line_cm-1": 382, "its_intensity_km_per_mol": 366, "total_intensity_km_per_mol": 1441, "highest_polar_longitudinal_frequency_cm-1": 475, "lines": [{"frequency_cm-1": 48, "symmetry": "A2", "relative_intensity": null, "raman_active": true, "kinetic_energy": "Te 84%, Mg 16%"}, {"frequency_cm-1": 59, "symmetry": "B1 (∥ a)", "relative_intensity": 0, "raman_active": true, "kinetic_energy": "Te 90%"}, {"frequency_cm-1": 67, "symmetry": "A1 (∥ c)", "relative_intensity": 0, "raman_active": true, "kinetic_energy": "Te 86%"}, {"frequency_cm-1": 86, "symmetry": "A2", "relative_intensity": null, "raman_active": true, "kinetic_energy": "Te 94%"}, {"frequency_cm-1": 89, "symmetry": "B2 (∥ b)", "relative_intensity": 0, "raman_active": true, "kinetic_energy": "Te 89%"}, {"frequency_cm-1": 101, "symmetry": "A1 (∥ c)", "relative_intensity": 0, "raman_active": true, "kinetic_energy": "Te 92%"}, {"frequency_cm-1": 121, "symmetry": "A1 (∥ c)", "relative_intensity": 0, "raman_active": true, "kinetic_energy": "Te 98%"}, {"frequency_cm-1": 123, "symmetry": "B2 (∥ b)", "relative_intensity": 0, "raman_active": true, "kinetic_energy": "Te 97%"}, {"frequency_cm-1": 142, "symmetry": "B2 (∥ b)", "relative_intensity": 0, "raman_active": true, "kinetic_energy": "Te 99%"}, {"frequency_cm-1": 246, "symmetry": "A2", "relative_intensity": null, "raman_active": true, "kinetic_energy": "Mg 83%, Te 16%"}, {"frequency_cm-1": 248, "symmetry": "B1 (∥ a)", "relative_intensity": 35, "raman_active": true, "kinetic_energy": "Mg 84%, Te 16%"}, {"frequency_cm-1": 250, "symmetry": "A1 (∥ c)", "relative_intensity": 7, "raman_active": true, "kinetic_energy": "Mg 85%"}, {"frequency_cm-1": 262, "symmetry": "B2 (∥ b)", "relative_intensity": 48, "raman_active": true, "kinetic_energy": "Mg 87%"}, {"frequency_cm-1": 268, "symmetry": "A1 (∥ c)", "relative_intensity": 44, "raman_active": true, "kinetic_energy": "Mg 86%"}, {"frequency_cm-1": 279, "symmetry": "B2 (∥ b)", "relative_intensity": 8, "raman_active": true, "kinetic_energy": "Mg 89%"}, {"frequency_cm-1": 349, "symmetry": "A2", "relative_intensity": null, "raman_active": true, "kinetic_energy": "Be 95%", "motion": "stretches Be–Te"}, {"frequency_cm-1": 382, "symmetry": "B1 (∥ a)", "relative_intensity": 100, "raman_active": true, "kinetic_energy": "Be 94%", "motion": "stretches Be–Te"}, {"frequency_cm-1": 413, "symmetry": "A1 (∥ c)", "relative_intensity": 44, "raman_active": true, "kinetic_energy": "Be 95%", "motion": "stretches Be–Te"}, {"frequency_cm-1": 430, "symmetry": "B2 (∥ b)", "relative_intensity": 76, "raman_active": true, "kinetic_energy": "Be 95%", "motion": "stretches Be–Te"}, {"frequency_cm-1": 435, "symmetry": "A1 (∥ c)", "relative_intensity": 29, "raman_active": true, "kinetic_energy": "Be 95%", "motion": "stretches Be–Te"}, {"frequency_cm-1": 474, "symmetry": "B2 (∥ b)", "relative_intensity": 1, "raman_active": true, "kinetic_energy": "Be 98%", "motion": "stretches Be–Te"}]}, "structure": {"cell": {"a": 4.21, "b": 8.663, "c": 6.021}, "sites": [["Mg", "2a", 0, 0.1397, 0], ["Be", "2a", 0, 0.6099, 0.0027], ["Te", "2a", 0, 0.3987, 0.2755], ["Te", "2a", 0, 0.8535, 0.2079]], "relaxed_in": "r²SCAN+rVV10", "starting_structure": "a calculated one from the Alexandria database"}, "ground_state": {"method": "r²SCAN+rVV10", "program": "dft", "energy_above_hull_meV_per_atom": 49, "magnetic_order": "none"}, "notes_on_the_results": {"notes": ["The Born charges, as means over directions and each element's atoms, are 1.91 for Mg, 1.62 for Be and −1.77 for Te. A line's dipole needn't follow from the mean Born charges, since their principal values run from −2.17 to −1.48 for Te."]}, "run_times": {"this_property": ["r²SCAN+rVV10 finite-difference Γ-point phonons with their ground state (8 atoms, 80 k-points): 45 s on 16 vCPUs (AMD EPYC).", "r²SCAN DFPT permittivity and Born charges with their ground state (8 atoms, 80 k-points, further k-points of its own for the field's response): 32 s on 16 vCPUs (AMD EPYC).", "Together these used 21 vCPU-minutes."]}}